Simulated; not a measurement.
{"formula": "Ti4Fe5Ga", "space_group": "P4/mmm", "property": "magnetic ground state among collinear orders", "method": {"name": "r²SCAN", "program": "dft", "known_error": "On metals of V to Ni other than oxides and halides in our tests, it told rightly whether a magnet has a net moment or is an antiferromagnet in 82 of 96, made strong magnets' net moments 14% too large on average, and gave moments to 13 of 22 that have no magnetic order. Its competing phases and elements may have used any of our builds. Put on one zero, their energies agreed within 0.13 meV per atom in nine of ten, but about one magnetic run in fifty ended in another state."}, "notes": ["The moments are spins alone, and a site's is that within a sphere whose radius is about 0.4 of its atom's shortest bond.", "A label such as Fe2 counts that element's sites, in the structure's order.", "r²SCAN puts the magnetic metals Cr, Fe and Co too low in energy beside many of their compounds, so one that has been made can seem unstable, most of all where that element is among its competing phases.", "Plain r²SCAN's moments in the antiferromagnetic metals that we tested were about right where the measured ones are large, but 1 to 2 μB too high where those are about 2 μB or less. Plain r²SCAN also gives moments, small or large, to many metals that have no magnetic order."], "caution": "Some of these results are doubtful; see the notes after them.", "structure": {"cell": {"a": 2.937, "c": 14.504}, "sites": [["Ti", "2g", 0, 0, 0.102], ["Ti", "2g", 0, 0, 0.306], ["Fe", "1c", 0.5, 0.5, 0], ["Fe", "2h", 0.5, 0.5, 0.2008], ["Fe", "2h", 0.5, 0.5, 0.4018], ["Ga", "1b", 0, 0, 0.5]], "relaxed_in": "r²SCAN", "starting_structure": "a calculated one from the Alexandria database"}, "values": {"magnetic_order": "antiferromagnetic", "kind_of_order_is_decided_in_this_method": false, "net_moment_μB_per_formula_unit": 0.0, "site_moments_μB": {"Fe2": [0.03, -0.03], "Fe3": [0.77, -0.77]}, "list_of_orders": [{"order": "the ground state's order (spins opposed in all of the Fe3–Fe3 pairs at 2.85 Å, all at 2.93 Å and all at 11.63 Å)", "energy_meV_per_magnetic_atom": -4.0}, {"order": "spins opposed in all of the Fe3–Fe3 pairs at 2.85 Å, all at 2.93 Å and none at 11.63 Å", "energy_meV_per_magnetic_atom": -3.8}, {"order": "no moments", "energy_meV_per_magnetic_atom": 0}, {"order": "spins opposed in all of the Fe3–Fe3 pairs at 2.85 Å, none at 2.93 Å and all at 11.63 Å (1.2 μB on Fe)", "energy_meV_per_magnetic_atom": 10.3}]}, "ground_state": {"method": "r²SCAN", "program": "dft", "energy_above_hull_meV_per_atom": 112}, "notes_on_the_results": {"notes": ["By their coarse meshes of k-points, the list's energies can be several meV off.", "The magnetic order is undecided, since the lowest states are too close to rank with confidence. One of them has a net moment of 4.6 μB per formula unit, and the values are for another. Spins are opposed in all of the Fe3–Fe3 pairs at 2.85 Å and in all at 2.94 Å. DFT often gives a metal weak moments that the real one lacks, so this one's may not be real.", "This is the lowest state found from 21 collinear starts. The list's distances and energies, per magnetic atom, are from rougher runs with fewer k-points, on the structure relaxed from parallel spins. With the two compared states relaxed and with the full k-points, this state lies 7.0 meV per magnetic atom below the state without moments. The atoms that count as magnetic here are 2/5 of the Fe."]}}